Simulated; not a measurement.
{"formula": "Li3Zn2SbO6", "space_group": "C2/m", "property": "point defect", "of": {"defect": "F on O's site", "site": ["O", "4i", 0.263, 0, 0.7284]}, "method": {"name": "r²SCAN supercell at one k-point, searched from several starting structures in PBEsol, corrected for its size, and set against HSE06's band edges", "program": "VASP 6.6.1, with our DFT code for the band edges and the permittivity, and pydefect 0.10.1 for the correction"}, "notes": ["Charges from +1 to −1 were calculated, in a supercell of 96 atoms whose images lie 10.4 Å apart. There, at one mean-value k-point, away from Γ, VASP relaxed twelve defect structures with PBEsol, and then, with r²SCAN, the best at each charge that the defect held. A relaxation stops, often at its first step in the second functional, once it is predicted to gain under 4 meV more in the first or 8 meV in the second, and that gain is counted. One that runs out of steps may have up to 50 meV left. The size correction (after Kumagai and Oba) uses a static permittivity of 14 to 25 by axis. Of two sites it is on the one that is lowest at a charge of +1, by 0.04 eV in PBEsol. Its other charges were started only there, and on another site its levels may differ.", "The remaining notes are on the crystal's structure and ground state.", "The gap in r²SCAN is typically 20 to 30% too narrow, by our tests."], "caution": "Some of these results are doubtful; see the notes after them.", "structure": {"cell": {"a": 5.246, "b": 9.035, "c": 5.181, "beta": 110.21}, "sites": [["Li", "2a", 0, 0, 0], ["Li", "4g", 0, 0.329, 0], ["Zn", "4h", 0, 0.1664, 0.5], ["Sb", "2d", 0, 0.5, 0.5], ["O", "4i", 0.263, 0, 0.7284], ["O", "8j", 0.235, 0.3425, 0.7356]], "relaxed_in": "r²SCAN", "starting_structure": "a calculated one from the Materials Project"}, "values": {"host_band_gap_eV": 4.55, "stable_charges": null, "transition_levels": [{"charges": "+1/0", "above_valence_band_eV": null, "below_conduction_band_eV": null}, {"charges": "0/-1", "above_valence_band_eV": null, "below_conduction_band_eV": null}], "formation_energy_with_fermi_level_at_valence_band_top_eV": {"+1": -1.74, "0": null, "-1": 5.74}, "formation_energy_with_fermi_level_in_mid_gap_eV": 0.53, "growth_for_these_energies": {"favours_the_defect": "most", "chemical_potentials_from_elements_at_0_K_eV": {"F": -4.04, "O": -2.29}, "in_equilibrium_with": ["the phases into which the crystal would decompose, in its place", "solid Li₃SbO₄ from the Materials Project", "solid LiF from the Materials Project", "solid LiSbO₂ from the Materials Project"]}, "unpaired_electrons": {"+1": 0, "0": 1, "-1": 0}}, "ground_state": {"method": "r²SCAN", "program": "our DFT code", "energy_above_hull_meV_per_atom": 13, "magnetic_order": "none"}, "notes_on_the_results": {"notes": ["Aligned by the mean electrostatic potential, HSE06's valence-band top lies 0.94 eV below r²SCAN's, and its conduction-band bottom 0.28 eV above r²SCAN's, whose gap is 3.33 eV with the supercell's settings. These values leave out spin–orbit coupling, which hardly changes the ground state's gap. Unless it is said below, a deep level stays put while those edges move, so its depth changes by that edge's shift.", "The charges' crossing (+1/−1) lies 3.74 eV above the valence-band top.", "At a charge of +1, it has 1 Sb at 2.11 Å, 3 Li at 2.21 to 2.42 Å and 2 Zn at 2.33 Å, where O had 1 Sb at 1.99 Å, 2 Zn at 2.11 Å and 3 Li at 2.17 to 2.29 Å. At a charge of −1, it has 3 Li at 1.82 to 2.23 Å and 2 Zn at 2.29 Å, where O had 1 Sb at 1.99 Å, 2 Zn at 2.11 Å and 3 Li at 2.17 to 2.29 Å (of which 1 Sb is now 2.66 Å away), and lies 0.7 Å off the site. At a charge of 0 the defect has the localised electron. 31% of its orbital is on one Sb, with 51% in all on four O and 7% on one F nearby. The Sb's 5 bonds to O, of 1.97 Å, lengthen by between 0.01 and 0.12 Å, and its bond to F, of 2.11 Å, lengthens by 0.40 Å.", "These energies put the crystal 13 meV per atom above its competing phases of other formulas, which is within the functional's error, so it is taken as level with them, which narrows the chemical potentials' range or fixes them.", "The following capture's numbers are only for information, and aren't settled, since the energy of one of its two charges isn't. At a charge of 0 the defect can capture a hole from the valence-band top, which frees 3.31 eV. The atoms then move, by 2.4 amu^½ Å in mass-weighted distance, and give 1.87 eV to phonons, so the emission peaks at 1.44 eV. Of that relaxation, 0.45 eV is the correction for the cell's size, mostly for the ions' polarisation beyond it. The motion and its forces are only those within the cell. By the forces that set off that motion, the phonons' mean energy is 57 meV, and so the Huang–Rhys factor is 33. That makes the band 0.77 eV wide at half its height in the cold, and 0.86 eV at 300 K. The two states' parabolas cross 0.28 eV up, which is the classical barrier to capture without light. Any error in HSE06's gap passes into these energies.", "At a charge of 0 the electron is loosely trapped. In our tests such ones came out up to 1.1 eV deeper than in HSE06, so that charge's energy and levels aren't settled.", "These numbers aren't settled, and are only for information. The charges that came out stable are +1, 0 and −1. With the Fermi level at the valence-band top, the formation energy came out at 1.57 eV at a charge of 0. A localised carrier's energy is from an orbital of the distorted cell without it, and moves with its band edge from r²SCAN to HSE06. Counted from the valence-band top, the runs put the level (+1/0) at 3.31 eV and the level (0/−1) at 4.17 eV.", "F₂ and O₂ are taken as no richer than at 1000 K and 1 bar, and all else is at 0 K. With the Fermi level less than 1.74 eV above the valence-band top its energy is below zero, so it would form until it had pushed the Fermi level back.", "Only the nearest neighbours are listed, so longer bonds may be left out. HSE06 often makes so wide a gap too narrow, by a few tenths of an eV or, in the widest, by over 2 eV, so levels may lie further from one edge or both than is given, and one just inside the true gap may be missed. The edges' error also passes into the formation energies of charged states, and of those with a shallow or localised carrier."], "on_the_method": {"known_error": "Twenty donors' levels were 0.15 eV from measured ones on average, but the seven deeper than 0.1 eV were 0.4 off and the worst 1.4; formation energies were 0.5 eV off for Schottky and Frenkel pairs, nearly all in halides, and a like calculation of neutral oxygen vacancies was 0.8 eV off."}}, "run_times": {"this_property": ["Our DFT code, r²SCAN single point (12 atoms, 100 k-points): 9 s on 4 vCPUs (AMD EPYC).", "Our DFT code, HSE06 single point with band energies (12 atoms, 40 k-points, bands at 2 k-points): 23 s on 16 vCPUs (AMD EPYC).", "Our DFT code, r²SCAN single point with band energies (12 atoms, 180 k-points, bands at 4 k-points): 12 s on 4 vCPUs (AMD EPYC).", "Our DFT code, r²SCAN DFPT Γ-point phonons, permittivity and Born charges with their ground state (12 atoms, 100 k-points, further k-points of its own for the field's response): 21 s on 16 vCPUs (AMD EPYC).", "pydefect, finite-size charge corrections, 14 runs: 2 to 4 s each on 4 vCPUs (AMD EPYC), summing to 34 s.", "Its runs, timed or not, include those on the perfect crystal, and any on an element, but not those behind its hull of competing phases."]}}